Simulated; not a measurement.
{"series": "XPS lines: A vacancy of O (3-fold in the interior), in a stack of monoclinic HfO₂(010) between TiN(001) electrodes with 3.7 more O per nm², by its depth", "what_changes": "its depth. The atom with the hole differs too, as each member says", "about": "These values are gathered from the members' own records, and the series may have further members that aren't given here. A pair of members is compared in the methods that have both. The methods disagree on it if two put it in opposite orders, each by more than any stated margin, and it's otherwise too close to tell if one is within that margin. Signs are counted likewise. A percentage is null where the mean size is within the margin. Agreement between methods doesn't show that they're right.", "quantities": [{"quantity": "the change that the defect makes in an atom's Hf 4f binding energy, in eV", "methods_and_checks": ["XPS binding energies by ΔSCF in VASP 6.6.1, with plane waves to 420 eV and PAW potentials, in the meta-GGA r²SCAN, the meta-GGA LAK and the GGA PBEsol, each self-consistent. A binding energy is the total energy with one core electron taken from one atom, less the ground state's, with the atoms held. The valence electrons relax about the hole. The hole is spherical and has no spin, and the other core electrons are frozen, so there are no multiplets, spin–orbit splittings, satellites or widths. The structures were relaxed beforehand in our DFT code's r²SCAN. The runs have the one k-point (¼, ¼, 0), 0.2 eV of Gaussian smearing and no spin. The electron goes to the Fermi level, so the cell stays neutral. The hole's periodic images are removed by this study's own model of a Gaussian charge between grounded plates, with the oxide's calculated optical permittivity. The metal's electrons screen the hole, partly on its own atom, whose gain is counted in the bands within about 1 eV of the Fermi level. Holes are made only in the metal and within about 5.5 Å of it, since in so small a cell a further one and its images can pull the oxide's conduction band down to the Fermi level. The defect has the lowest form that a search found near its site, from starts that were built by rule or proposed by learned potentials. It's named as it was built, and its bonds show what it became. Only a few of the added and near atoms have a hole. Most near ones were picked for a bond to an added atom or for the largest change of their potential in our DFT code, so they aren't typical. The Fermi level sets its charge. Its own images are removed by that model too, with the static permittivity and a charge that is fitted to the far atoms' levels. Each binding energy is calculated as a difference from the same line in a gas. A shift uses no measured value. Against measurements, this study's HSE06 values (r²SCAN's at metals) were off on average by 0.32 eV (28.4%) in 55 shifts of atoms at interfaces or defects (with the right sign in 50 of the 51 of 0.3 eV or more), 0.33 eV (12.1%) in 16 shifts between layers (with the right sign in 16 of the 16 of 0.3 eV or more) and 0.42 eV (42% of a typical shift of 1 eV) in 38 lines counted from another element's or from a metal's Fermi level. Our marks are 25% with nine right signs in ten for each of the first two groups, and 0.5 eV for the third. By those, the first misses. Without GeO₂'s values, whose miss led us to change Ge's PAW file, the first group was 0.29 eV (26.6%) off, and the first misses. 49 more measured values have no calculated one. A measured peak's assignment to a bonding is itself often inferred, and some were measured on another shell, as Ga's and Ge's 3d. As a test of the frozen core, HSE06's shifts between gas molecules were set against all-electron ΔSCF in PySCF: Hf 4f was, on average over 3 shifts, 0.29 eV (21%) too large. Each value is one atom's, in one small model, and atoms of one bonding differ by a few tenths of an eV in a glass. The core is frozen but for the hole."], "members": [{"member": "a vacancy of O (built at O126), 2.0 Å into the monoclinic HfO₂(010) from the electrode's outer plane at interface 1: Hf131, 2.3 Å from the defect's centre, with bonds to five O", "note": "In r²SCAN, LAK and PBEsol the hole on Hf131 with the defect takes much of an electron from the metal, so its line is a well-screened state's, up to about 1 eV under the poorly screened one.", "r²SCAN": -0.05, "LAK": -0.11, "PBEsol": 0.0}, {"member": "a vacancy of O (built at O293), 2.0 Å into the monoclinic HfO₂(010) from the electrode's outer plane at interface 2: Hf273, 2.0 Å from the defect's centre, with bonds to five O", "note": "With the defect, the defect has rebonded, and left the site at which it was built; O263 lies 2.6 Å from its own site in the clean stack; O263 has moved onto the site of O293; 13 bonds beyond the defect's own atoms have formed or broken, so the changes include a rearrangement of the stack. In LAK the hole on Hf273 with the defect takes much of an electron from the metal, so its line is a well-screened state's, up to about 1 eV under the poorly screened one. In r²SCAN, LAK and PBEsol the hole on Hf273 in the clean stack takes much of an electron from the metal, so its line is a well-screened state's, up to about 1 eV under the poorly screened one.", "r²SCAN": -0.23, "LAK": -0.23, "PBEsol": -0.22}], "agreement": {"margin": 0.1, "all methods": {"on_each_member's_sign": {"agree": 1, "disagree": 0, "too_close_to_tell": 1}, "on_each_pair's_order": {"agree": 1, "disagree": 0}}, "LAK against r²SCAN": {"on_each_member's_sign": {"agree": 1, "disagree": 0, "too_close_to_tell": 1}, "on_each_pair's_order": {"agree": 1, "disagree": 0}, "mean_difference": -0.03, "mean_absolute_difference_as_percent_of_the_mean_size": 21.4, "mean_absolute_difference_in_changes_between_members_as_percent_of_their_mean_size": 33.3}, "PBEsol against r²SCAN": {"on_each_member's_sign": {"agree": 1, "disagree": 0, "too_close_to_tell": 1}, "on_each_pair's_order": {"agree": 1, "disagree": 0}, "mean_difference": 0.03, "mean_absolute_difference_as_percent_of_the_mean_size": 21.4, "mean_absolute_difference_in_changes_between_members_as_percent_of_their_mean_size": 22.2}}}, {"quantity": "the change that the defect makes in an atom's O 1s binding energy, in eV", "methods_and_checks": ["XPS binding energies by ΔSCF in VASP 6.6.1, with plane waves to 420 eV and PAW potentials, in the meta-GGA r²SCAN, the meta-GGA LAK and the GGA PBEsol, each self-consistent. A binding energy is the total energy with one core electron taken from one atom, less the ground state's, with the atoms held. The valence electrons relax about the hole. The hole is spherical and has no spin, and the other core electrons are frozen, so there are no multiplets, spin–orbit splittings, satellites or widths. The structures were relaxed beforehand in our DFT code's r²SCAN. The runs have the one k-point (¼, ¼, 0), 0.2 eV of Gaussian smearing and no spin. The electron goes to the Fermi level, so the cell stays neutral. The hole's periodic images are removed by this study's own model of a Gaussian charge between grounded plates, with the oxide's calculated optical permittivity. The metal's electrons screen the hole, partly on its own atom, whose gain is counted in the bands within about 1 eV of the Fermi level. Holes are made only in the metal and within about 5.5 Å of it, since in so small a cell a further one and its images can pull the oxide's conduction band down to the Fermi level. The defect has the lowest form that a search found near its site, from starts that were built by rule or proposed by learned potentials. It's named as it was built, and its bonds show what it became. Only a few of the added and near atoms have a hole. Most near ones were picked for a bond to an added atom or for the largest change of their potential in our DFT code, so they aren't typical. The Fermi level sets its charge. Its own images are removed by that model too, with the static permittivity and a charge that is fitted to the far atoms' levels. Each binding energy is calculated as a difference from the same line in a gas, and put on an absolute scale by the measured O 1s at 539.9 eV in H₂O (as given in Huang, J. Chem. Theory Comput., 20, 7990, 2024). A shift uses no measured value. Against measurements, this study's HSE06 values (r²SCAN's at metals) were off on average by 0.32 eV (28.4%) in 55 shifts of atoms at interfaces or defects (with the right sign in 50 of the 51 of 0.3 eV or more), 0.33 eV (12.1%) in 16 shifts between layers (with the right sign in 16 of the 16 of 0.3 eV or more) and 0.42 eV (42% of a typical shift of 1 eV) in 38 lines counted from another element's or from a metal's Fermi level. Our marks are 25% with nine right signs in ten for each of the first two groups, and 0.5 eV for the third. By those, the first misses. Without GeO₂'s values, whose miss led us to change Ge's PAW file, the first group was 0.29 eV (26.6%) off, and the first misses. 49 more measured values have no calculated one. A measured peak's assignment to a bonding is itself often inferred, and some were measured on another shell, as Ga's and Ge's 3d. Of the shifts in the first two groups, O's 12 were 0.50 eV (32.1%) off. As a test of the frozen core, HSE06's shifts between gas molecules were set against all-electron ΔSCF in PySCF: O 1s was, on average over 15 shifts, 0.02 eV (1%) off. Each value is one atom's, in one small model, and atoms of one bonding differ by a few tenths of an eV in a glass. The core is frozen but for the hole."], "members": [{"member": "a vacancy of O (built at O126), 2.0 Å into the monoclinic HfO₂(010) from the electrode's outer plane at interface 1: O147, 2.5 Å from the defect's centre, with bonds to four Hf", "r²SCAN": 0.12, "LAK": 0.06, "PBEsol": 0.12}, {"member": "a vacancy of O (built at O126), 2.0 Å into the monoclinic HfO₂(010) from the electrode's outer plane at interface 1: O292, 2.5 Å from the defect's centre, with bonds to two Hf and one Ti", "r²SCAN": 0.12, "LAK": 0.11, "PBEsol": 0.11}, {"member": "a vacancy of O (built at O293), 2.0 Å into the monoclinic HfO₂(010) from the electrode's outer plane at interface 2: O263, 0.1 Å from the defect's centre, with bonds to two Hf and one Ti", "note": "With the defect, the defect has rebonded, and left the site at which it was built; O263 lies 2.6 Å from its own site in the clean stack; O263 has moved onto the site of O293; 13 bonds beyond the defect's own atoms have formed or broken, so the changes include a rearrangement of the stack.", "r²SCAN": -0.45, "LAK": -0.43, "PBEsol": -0.46}, {"member": "a vacancy of O (built at O293), 2.0 Å into the monoclinic HfO₂(010) from the electrode's outer plane at interface 2: O295, 2.8 Å from the defect's centre, with bonds to three Hf and one Ti", "note": "With the defect, the defect has rebonded, and left the site at which it was built; O263 lies 2.6 Å from its own site in the clean stack; O263 has moved onto the site of O293; 13 bonds beyond the defect's own atoms have formed or broken, so the changes include a rearrangement of the stack.", "r²SCAN": 0.34, "LAK": 0.34, "PBEsol": 0.33}], "agreement": {"margin": 0.1, "all methods": {"on_each_member's_sign": {"agree": 3, "disagree": 0, "too_close_to_tell": 1}, "on_each_pair's_order": {"agree": 5, "disagree": 0, "too_close_to_tell": 1}}, "LAK against r²SCAN": {"on_each_member's_sign": {"agree": 3, "disagree": 0, "too_close_to_tell": 1}, "on_each_pair's_order": {"agree": 5, "disagree": 0, "too_close_to_tell": 1}, "mean_difference": -0.0125, "mean_absolute_difference_as_percent_of_the_mean_size": 8.7, "mean_absolute_difference_in_changes_between_members_as_percent_of_their_mean_size": 10.5}, "PBEsol against r²SCAN": {"on_each_member's_sign": {"agree": 4, "disagree": 0}, "on_each_pair's_order": {"agree": 5, "disagree": 0, "too_close_to_tell": 1}, "mean_difference": -0.0075, "mean_absolute_difference_as_percent_of_the_mean_size": 2.9, "mean_absolute_difference_in_changes_between_members_as_percent_of_their_mean_size": 1.3}}}, {"quantity": "the change that the defect makes in an atom's Ti 2p binding energy, in eV", "methods_and_checks": ["XPS binding energies by ΔSCF in VASP 6.6.1, with plane waves to 420 eV and PAW potentials, in the meta-GGA r²SCAN, the meta-GGA LAK and the GGA PBEsol, each self-consistent. A binding energy is the total energy with one core electron taken from one atom, less the ground state's, with the atoms held. The valence electrons relax about the hole. The hole is spherical and has no spin, and the other core electrons are frozen, so there are no multiplets, spin–orbit splittings, satellites or widths. The structures were relaxed beforehand in our DFT code's r²SCAN. The runs have the one k-point (¼, ¼, 0), 0.2 eV of Gaussian smearing and no spin. The electron goes to the Fermi level, so the cell stays neutral. The hole's periodic images are removed by this study's own model of a Gaussian charge between grounded plates, with the oxide's calculated optical permittivity. The metal's electrons screen the hole, partly on its own atom, whose gain is counted in the bands within about 1 eV of the Fermi level. Holes are made only in the metal and within about 5.5 Å of it, since in so small a cell a further one and its images can pull the oxide's conduction band down to the Fermi level. The defect has the lowest form that a search found near its site, from starts that were built by rule or proposed by learned potentials. It's named as it was built, and its bonds show what it became. Only a few of the added and near atoms have a hole. Most near ones were picked for a bond to an added atom or for the largest change of their potential in our DFT code, so they aren't typical. The Fermi level sets its charge. Its own images are removed by that model too, with the static permittivity and a charge that is fitted to the far atoms' levels. Each binding energy is calculated as a difference from the same line in a gas, and put on an absolute scale by the measured Ti 2p₃/₂ at 465.4 eV in TiCl₄ (as given in Kahk, Faraday Discuss., 236, 364, 2022). A shift uses no measured value. Against measurements, this study's HSE06 values (r²SCAN's at metals) were off on average by 0.32 eV (28.4%) in 55 shifts of atoms at interfaces or defects (with the right sign in 50 of the 51 of 0.3 eV or more), 0.33 eV (12.1%) in 16 shifts between layers (with the right sign in 16 of the 16 of 0.3 eV or more) and 0.42 eV (42% of a typical shift of 1 eV) in 38 lines counted from another element's or from a metal's Fermi level. Our marks are 25% with nine right signs in ten for each of the first two groups, and 0.5 eV for the third. By those, the first misses. Without GeO₂'s values, whose miss led us to change Ge's PAW file, the first group was 0.29 eV (26.6%) off, and the first misses. 49 more measured values have no calculated one. A measured peak's assignment to a bonding is itself often inferred, and some were measured on another shell, as Ga's and Ge's 3d. As a test of the frozen core, HSE06's shifts between gas molecules were set against all-electron ΔSCF in PySCF: Ti 2p was, in one shift, 0.29 eV (7%) too large. Each value is one atom's, in one small model, and atoms of one bonding differ by a few tenths of an eV in a glass. The core is frozen but for the hole."], "members": [{"member": "a vacancy of O (built at O126), 2.0 Å into the monoclinic HfO₂(010) from the electrode's outer plane at interface 1: Ti115, 2.3 Å from the defect's centre, with bonds to five N", "r²SCAN": -0.59, "LAK": -0.62, "PBEsol": -0.53}, {"member": "a vacancy of O (built at O293), 2.0 Å into the monoclinic HfO₂(010) from the electrode's outer plane at interface 2: Ti17, 2.0 Å from the defect's centre, with bonds to five N and one O", "note": "With the defect, the defect has rebonded, and left the site at which it was built; O263 lies 2.6 Å from its own site in the clean stack; O263 has moved onto the site of O293; 13 bonds beyond the defect's own atoms have formed or broken, so the changes include a rearrangement of the stack.", "r²SCAN": -0.2, "LAK": -0.21, "PBEsol": -0.18}], "agreement": {"margin": 0.1, "all methods": {"on_each_member's_sign": {"agree": 2, "disagree": 0}, "on_each_pair's_order": {"agree": 1, "disagree": 0}}, "LAK against r²SCAN": {"on_each_member's_sign": {"agree": 2, "disagree": 0}, "on_each_pair's_order": {"agree": 1, "disagree": 0}, "mean_difference": -0.02, "mean_absolute_difference_as_percent_of_the_mean_size": 5.1, "mean_absolute_difference_in_changes_between_members_as_percent_of_their_mean_size": 5.1}, "PBEsol against r²SCAN": {"on_each_member's_sign": {"agree": 2, "disagree": 0}, "on_each_pair's_order": {"agree": 1, "disagree": 0}, "mean_difference": 0.04, "mean_absolute_difference_as_percent_of_the_mean_size": 10.1, "mean_absolute_difference_in_changes_between_members_as_percent_of_their_mean_size": 10.3}}}]}